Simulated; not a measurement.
{"formula": "Hf2Pd2Cu2InGa", "space_group": "P-4m2", "property": "relaxed structure and formation energy", "method": {"name": "r²SCAN", "program": "dft", "known_error": "On alloys and other crystals with few anions or none in our tests, it missed measured formation enthalpies by 0.05 eV per atom and volumes by 1.5% on average. Its competing phases and elements may have used any of our builds. Put on one zero, their energies agreed within 0.13 meV per atom in nine of ten, but about one magnetic run in fifty ended in another state."}, "notes": ["A learned potential took the relaxation's first steps, and DFT finished it. No distortion of lower symmetry was looked for, except any that an order of spins or orbitals brings, so the crystal may be unstable against one.", "The values with spin–orbit coupling rest on a further run, with no atom moved. All the others leave it out.", "The hull is built from a list of measured and predicted phases of these elements, in the same method. Most of those were relaxed by a learned potential and then loosely by DFT, which in a few left the potential's cell as it was.", "In our tests the cohesive energies of 22 transition metals missed by 0.4 eV per atom on average, and a compound carries its elements' errors in proportion.", "The states at the Fermi level are averaged over about 0.1 eV.", "A label such as Hf1 counts that element's sites, in the structure's order.", "Our list of phases has no other structure of this formula, so none was compared."], "values": {"formation_energy_eV_per_atom": -0.495, "energy_above_hull_meV_per_atom": 56, "cohesive_energy_eV_per_atom": 4.74, "band_gap_eV": 0.0, "states_at_fermi_level_per_eV_per_atom": 0.34, "unenhanced_sommerfeld_coefficient_mJ_per_K2_per_mol_of_atoms": 0.81, "density_g_per_cm3": 11.35, "volume_Å3_per_atom": 16.12, "magnetic_order": "none", "formation_energy_with_spin_orbit_eV_per_atom": -0.494, "band_gap_with_spin_orbit_eV": 0.0, "states_at_fermi_level_with_spin_orbit_per_eV_per_atom": 0.35, "dimensions_of_bonding": 3, "is_polar": false, "nearest_neighbours_Å": {"Hf–Cu": 2.71, "Hf–Pd": 2.71, "Pd–Ga": 2.71, "Cu–In": 2.81}, "neighbours": {"Hf1": "4 Cu at 2.81 Å, 4 Pd at 2.81 Å, 4 In at 3.17 Å and 2 Ga at 3.21 Å", "Hf2": "4 Pd at 2.71 Å, 4 Cu at 2.71 Å, 4 Ga at 3.17 Å and 2 In at 3.21 Å", "Pd": "4 Hf (2 at 2.71 and 2 at 2.81 Å), 2 Ga at 2.71 Å, 2 In at 2.81 Å and 5 Cu (1 at 3.04 and 4 at 3.17 Å)", "Cu": "4 Hf (2 at 2.71 and 2 at 2.81 Å), 2 Ga at 2.71 Å, 2 In at 2.81 Å and 5 Pd (1 at 3.04 and 4 at 3.17 Å)", "In": "4 Cu at 2.81 Å, 4 Pd at 2.81 Å and 6 Hf (4 at 3.17 and 2 at 3.21 Å)", "Ga": "4 Pd at 2.71 Å, 4 Cu at 2.71 Å and 6 Hf (4 at 3.17 and 2 at 3.21 Å)"}, "lowest_mixture_of_other_formulas": [{"formula": "Pd2HfIn", "space_group": "Fm-3m", "share_of_atoms": 0.364, "formation_energy_eV_per_atom": -0.733, "structure_is_from": "the Materials Project"}, {"formula": "HfCuGa", "space_group": "P6_3mc", "share_of_atoms": 0.341, "formation_energy_eV_per_atom": -0.467, "structure_is_from": "Alexandria"}, {"formula": "HfPdCu4", "space_group": "F-43m", "share_of_atoms": 0.204, "formation_energy_eV_per_atom": -0.333, "structure_is_from": "OQMD"}, {"formula": "Pd2In3", "space_group": "P-3m1", "share_of_atoms": 0.057, "formation_energy_eV_per_atom": -0.556, "structure_is_from": "the Materials Project"}, {"formula": "HfPdGa", "space_group": "P-62c", "share_of_atoms": 0.034, "formation_energy_eV_per_atom": -0.749, "structure_is_from": "the Materials Project"}], "energy_above_that_mixture_meV_per_atom": 56}, "structure": {"cell": {"a": 4.482, "c": 6.42}, "sites": [["Hf", "1a", 0, 0, 0], ["Hf", "1c", 0.5, 0.5, 0.5], ["Pd", "2g", 0, 0.5, 0.263], ["Cu", "2g", 0, 0.5, 0.7371], ["In", "1b", 0.5, 0.5, 0], ["Ga", "1d", 0, 0, 0.5]], "relaxed_in": "r²SCAN", "before_relaxation": {"source": "a calculated one from the Open Quantum Materials Database", "space_group": "P-4m2", "cell": {"a": 4.523, "c": 6.45}, "sites": [["Hf", "1a", 0, 0, 0], ["Hf", "1c", 0.5, 0.5, 0.5], ["Pd", "2g", 0, 0.5, 0.2631], ["Cu", "2g", 0, 0.5, 0.7385], ["In", "1b", 0.5, 0.5, 0], ["Ga", "1d", 0, 0, 0.5]]}}, "notes_on_the_results": {"notes": ["The formation energy is relative to hcp Hf, fcc Pd (ferromagnetic in r²SCAN, unlike the real metal; the moments lower that metal by about 10 meV per Pd atom), fcc Cu, tetragonal In and α-Ga.", "No lower state came from starting with parallel spins."]}, "run_times": {"relaxation_and_ground_state": ["The learned potential PET-MAD, first guess at the structure, which DFT may not use (8 atoms): 23 s on 4 vCPUs (AMD EPYC).", "r²SCAN single point, 5 runs (8 atoms): from 9 s (256 k-points, light settings) to 20 s (640 k-points) on 4 vCPUs (AMD EPYC), summing to 79 s.", "r²SCAN relaxation (8 atoms, 294 k-points, 4 steps): 20 s on 4 vCPUs (AMD EPYC).", "r²SCAN single point with band energies (8 atoms, 360 k-points, bands at 179 k-points): 29 s on 4 vCPUs (AMD EPYC).", "r²SCAN single point with density of states (8 atoms, 245 k-points, 1,960-point k-mesh for the density of states): 30 s on 4 vCPUs (AMD EPYC).", "r²SCAN+SOC single point with density of states (8 atoms, 245 k-points, 1,960-point k-mesh for the density of states): 36 s on 16 vCPUs (AMD EPYC).", "Together these used 22 vCPU-minutes."]}}